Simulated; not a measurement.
{"formula": "RuS2", "space_group": "Pa-3", "property": "relaxed structure and ground state", "method": {"name": "r²SCAN0", "program": "dft", "in_general": "The crystal is relaxed with density functional theory in a plane-wave PAW code, using r²SCAN0, a hybrid of r²SCAN with a quarter of exact exchange, with spin. DFT starts from a learned potential's guess (PET-MAD or PET-OMat) where that lies near the starting structure, and from the starting structure too where the guess goes far. A few collinear magnetic orders are tried wherever a moment survives, and the relaxation keeps the starting symmetry unless such an order lowers it. All this is at 0 K, for perfectly ordered crystals, without zero-point energy, spin–orbit coupling, a Hubbard U or long-range dispersion forces. Here r²SCAN relaxes each crystal first and searches its magnetic orders. r²SCAN0 then relaxes it again on a coarser k-mesh, and its energy is corrected to the usual mesh by the change that r²SCAN shows between the two. In HSE06, where we tested it, that leaves an error of about 2 meV per atom in an insulator, and up to 20 in a metal. Where both functionals give a crystal no moments and a gap of over 0.15 eV, and r²SCAN shows that the coarser mesh displaces its structure, that is corrected in the same way."}, "values": {"volume_Å3_per_atom": 14.63, "density_g_per_cm3": 6.25, "formation_energy_eV_per_atom": -0.918, "band_gap_eV": 2.91, "least_direct_gap_eV": 3.41, "magnetic_order": "none"}, "structure": {"cell": {"a": 5.6}, "sites": [["Ru", "4a", 0, 0, 0], ["S", "8c", 0.3907, 0.3907, 0.3907]], "relaxed_in": "r²SCAN0", "starting_structure": "a measured one from the Crystallography Open Database", "before_relaxation": {"space_group": "Pa-3", "cell": {"a": 5.611}, "sites": [["Ru", "4a", 0, 0, 0], ["S", "8c", 0.3883, 0.3883, 0.3883]]}}, "measured": ["Measured at an unlisted temperature: a = 5.611 Å (Lutz et al., Acta Crystallographica C, 1990; COD 9016356). The relaxed volume is 0.6% smaller. In the measured cell, the relaxed fractional coordinates put every atom within 0.03 Å of its measured place."], "notes_on_the_results": {"notes": ["Relaxed RuS₂: space group Pa-3, 12 atoms in the primitive cell, 14.63 Å³ per atom, 6.25 g/cm³", "Neighbours: Ru has 6 S at 2.35 Å [RuS₆ octahedron, angles 86 to 94°]. S has 1 S at 2.12 Å and 3 Ru at 2.35 Å. The shortest Ru–Ru distance is 3.96 Å.", "Formation energy: −0.918 eV per atom, from hcp Ru (space group P6_3/mmc) and orthorhombic S₈ (space group Fddd).", "Magnetism: no moments. No lower state with moments came from a search in r²SCAN, or from a start with high spins in r²SCAN0.", "r²SCAN had relaxed the crystal to 14.89 Å³ per atom.", "Band gap (r²SCAN0): 2.91 eV, indirect, from a point near k = (0.46, 0.44, 0.03) to Γ. The least direct gap is 3.41 eV, at Γ. On this structure r²SCAN's gap is 1.19 eV, from a point near k = (0.44, 0, 0) to Γ, and its least direct gap is 1.44 eV. Here k is in the reciprocal axes of the conventional cell."]}, "run_times": {"this_calculation": ["r²SCAN single point, 5 runs (12 atoms): from 2 s (54 k-points) to 12 s (54 k-points, spin-polarised) on 4 vCPUs, summing to 30 s.", "r²SCAN relaxation (12 atoms, 5×5×5 k-mesh, 4 steps): 11 s on 4 vCPUs (AMD EPYC).", "r²SCAN0 single point, 4 runs (12 atoms, 54 k-points): from 17 s to 76 s (spin-polarised) on 16 vCPUs, summing to 2.5 min.", "PBEsol+U single point (12 atoms, 3×3×3 k-mesh, spin-polarised): 3 s on 4 vCPUs (AMD EPYC).", "r²SCAN0 relaxation (12 atoms, 54 k-points, 5 steps): 69 s on 16 vCPUs (AMD EPYC).", "r²SCAN single point with band energies, 3 runs (12 atoms, 54 k-points): from 4 s (bands at 21 k-points) to 5 s (bands at 35 k-points) on 4 vCPUs (AMD EPYC), summing to 13 s.", "r²SCAN0 single point with band energies (12 atoms, 5×5×5 k-mesh, bands at 2 k-points): 29 s on 16 vCPUs (AMD EPYC).", "Together these used 70 vCPU-minutes."]}}